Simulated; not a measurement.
{"formula": "Y3Pt2Zn4", "space_group": "C2/m", "property": "relaxed structure and formation energy", "method": {"name": "r²SCAN", "program": "dft", "known_error": "On alloys and other crystals with few anions or none in our tests, it missed measured formation enthalpies by 0.05 eV per atom and volumes by 1.5% on average. Its competing phases and elements may have used any of our builds. Put on one zero, their energies agreed within 0.13 meV per atom in nine of ten, but about one magnetic run in fifty ended in another state."}, "notes": ["A learned potential took the relaxation's first steps, and DFT finished it. No distortion of lower symmetry was looked for, except any that an order of spins or orbitals brings, so the crystal may be unstable against one.", "The values with spin–orbit coupling rest on a further run, with no atom moved. All the others leave it out.", "The hull is built from a list of measured and predicted phases of these elements, in the same method. Most of those were relaxed by a learned potential and then loosely by DFT, which in a few left the potential's cell as it was.", "In our tests the cohesive energies of 22 transition metals missed by 0.4 eV per atom on average, and a compound carries its elements' errors in proportion.", "The states at the Fermi level are averaged over about 0.1 eV.", "A label such as Y1 counts that element's sites, in the structure's order.", "The formation energy is relative to hcp Y (ferromagnetic in r²SCAN, unlike the real metal; the moments lower that metal by about 40 meV per Y atom), fcc Pt and hcp Zn.", "Our list of phases has no other structure of this formula, so none was compared."], "structure": {"cell": {"a": 10.578, "b": 4.375, "c": 8.388, "beta": 113.84}, "sites": [["Y", "2a", 0, 0, 0], ["Y", "4i", 0.3189, 0, 0.3511], ["Pt", "4i", 0.4004, 0, 0.7335], ["Zn", "4i", 0.0339, 0, 0.374], ["Zn", "4i", 0.2821, 0, 0.9517]], "relaxed_in": "r²SCAN", "before_relaxation": {"source": "a calculated one from the Alexandria database", "space_group": "C2/m", "cell": {"a": 10.635, "b": 4.429, "c": 8.474, "beta": 115.23}, "sites": [["Y", "2a", 0, 0, 0], ["Y", "4i", 0.3168, 0, 0.3558], ["Pt", "4i", 0.4029, 0, 0.7363], ["Zn", "4i", 0.0283, 0, 0.3692], ["Zn", "4i", 0.2838, 0, 0.9533]]}}, "values": {"formation_energy_eV_per_atom": -0.803, "energy_above_hull_meV_per_atom": 41, "cohesive_energy_eV_per_atom": 4.09, "band_gap_eV": 0.0, "states_at_fermi_level_per_eV_per_atom": 0.61, "unenhanced_sommerfeld_coefficient_mJ_per_K2_per_mol_of_atoms": 1.45, "density_g_per_cm3": 8.59, "volume_Å3_per_atom": 19.72, "magnetic_order": "none", "formation_energy_with_spin_orbit_eV_per_atom": -0.796, "band_gap_with_spin_orbit_eV": 0.0, "states_at_fermi_level_with_spin_orbit_per_eV_per_atom": 0.6, "dimensions_of_bonding": 3, "is_polar": false, "nearest_neighbours_Å": {"Zn–Zn": 2.49, "Pt–Zn": 2.57, "Y–Pt": 2.97}, "neighbours": {"Y1": "4 Pt at 3.00 Å, 8 Zn (2 at 3.01, 4 at 3.08 and 2 at 3.17 Å) and 2 Y at 3.47 Å", "Y2": "4 Pt (1 at 2.97, 2 at 3.06 and 1 at 3.32 Å), 8 Zn at 3.10 to 3.21 Å and 2 Y at 3.47 and 3.63 Å", "Pt": "4 Zn (2 at 2.57, 1 at 2.60 and 1 at 3.33 Å) and 6 Y at 2.97 to 3.32 Å", "Zn1": "1 Zn at 2.49 Å, 2 Pt at 2.57 Å and 6 Y (1 at 3.01, 3 at 3.10 and 2 at 3.11 Å)", "Zn2": "2 Zn at 2.52 Å, 2 Pt at 2.60 and 3.33 Å and 6 Y at 3.08 to 3.21 Å"}, "lowest_mixture_of_other_formulas": [{"formula": "YPtZn", "space_group": "Pnma", "share_of_atoms": 0.667, "formation_energy_eV_per_atom": -1.04, "structure_is_by_analogy": true}, {"formula": "YZn2", "space_group": "Imma", "share_of_atoms": 0.333, "formation_energy_eV_per_atom": -0.453, "structure_is_by_analogy": true}], "energy_above_that_mixture_meV_per_atom": 41}, "notes_on_the_results": {"notes": ["No lower state came from starting with parallel or opposed spins."]}, "run_times": {"relaxation_and_ground_state": ["The learned potential PET-MAD, first guess at the structure, which DFT may not use (9 atoms): 16 s on 4 vCPUs (AMD EPYC).", "r²SCAN single point, 5 runs (9 atoms): from 10 s (192 k-points, light settings) to 19 s (240 k-points, light settings) on 4 vCPUs, summing to 73 s.", "r²SCAN single point, 9 runs: from 6 s (9 atoms, 192 k-points, spin-polarised, light settings) to 26 s (18 atoms, 120 k-points, spin-polarised, light settings) on 16 vCPUs (AMD EPYC), summing to 1.8 min.", "r²SCAN relaxation (9 atoms, 240 k-points, 6 steps): 13 s on 16 vCPUs (AMD EPYC).", "r²SCAN single point with band energies (9 atoms, 240 k-points, bands at 386 k-points): 13 s on 16 vCPUs (AMD EPYC).", "r²SCAN single point with density of states (9 atoms, 108 k-points, 864-point k-mesh for the density of states): 14 s on 16 vCPUs (AMD EPYC).", "r²SCAN+SOC single point with density of states (9 atoms, 108 k-points, 864-point k-mesh for the density of states): 30 s on 16 vCPUs (AMD EPYC).", "Together these used 53 vCPU-minutes."]}}